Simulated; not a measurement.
{"formula": "YSc2SiC", "space_group": "P4/mmm", "property": "orbital make-up of the electronic states", "method": {"name": "r²SCAN, with Löwdin's projections of the states", "program": "our DFT code", "known_error": "In our tests on 61 crystals, our DFT code and VASP agreed within 0.05 eV on a centre and 1 point on a share nine times in ten, but another choice of orbitals often changes a share by 10 to 60% of itself, and typically moves a centre by 0.1 eV, or by 0.3 for an early metal's d and 0.7 for a metal's p."}, "notes": ["Our DFT code projects the states on free atoms' orbitals, made orthogonal by Löwdin's method, and our own script averages over energy, so counts and shares are approximate.", "A shell's centre is the mean energy of the middle 80% of its filled states, over all its element's atoms, and its marks are the means around their 10% and 90% points. Its count includes its share of the bonds, so a formally empty shell has one too.", "Energies are from the Fermi level, and states are counted down to −17 eV. A shell may have gaps between its marks, so its centre is a mean and needn't be a level. Weight in a distant band can pull a mark far out, and the centre too.", "Densities of states are of both spins, and are converged to about 5%, except beside narrow peaks and in dips. Those at the Fermi level are averaged over about 0.1 eV, so beside a steep edge they take in its tail.", "The rest of the states lies in shells that aren't named, such as most elements' outer s, or in no orbital, as between the atoms. Most metals' empty p shells aren't projected on, so their neighbours' counts and shares take in part of that weight.", "The d shells of Y and Sc are wide enough to take in part of the neighbours' states, so their weight in the filled states and at the Fermi level can be too high."], "structure": {"cell": {"a": 4.455, "c": 4.766}, "sites": [["Y", "1a", 0, 0, 0], ["Sc", "2e", 0, 0.5, 0.5], ["Si", "1c", 0.5, 0.5, 0], ["C", "1b", 0, 0, 0.5]], "relaxed_in": "r²SCAN", "starting_structure": "a calculated one from the Alexandria database"}, "values": {"filled_shells": {"Y 4d": {"electrons_per_atom": 2.2, "centre_eV": null, "lower_mark_eV": null, "upper_mark_eV": -0.8}, "Sc 3d": {"electrons_per_atom": 1.8, "centre_eV": -2.4, "lower_mark_eV": null, "upper_mark_eV": -0.3}, "Si 3p": {"electrons_per_atom": 3.3, "centre_eV": -2.57, "lower_mark_eV": -4.0, "upper_mark_eV": -1.9}, "C 2p": {"electrons_per_atom": 3.5, "centre_eV": -2.9, "lower_mark_eV": -4.3, "upper_mark_eV": -1.9}}, "states_at_the_fermi_level_per_eV_per_atom": 0.46, "mean_states_per_eV_per_atom_in_ranges_from_the_fermi_level": {"−1.5 to 0 eV": 0.18, "−0.3 to 0 eV": 0.37, "0 to 0.3 eV": 0.53, "0 to 1.5 eV": 0.85}, "shares_at_the_fermi_level_percent": {"Sc 3d": 67, "Y 4d": 25, "C 2p": 1, "Si 3p": 1, "the rest": 6}, "states_at_the_fermi_level_per_eV_per_atom_of_its_element": {"Y 4d": 0.56, "Sc 3d": 0.77, "Si 3p": 0.015, "C 2p": 0.032}}, "ground_state": {"method": "r²SCAN", "program": "our DFT code", "energy_above_hull_meV_per_atom": 102, "magnetic_order": "none"}, "notes_on_the_results": {"notes": ["Part of Y 4d lies far down, among the s bands, which pull its lower mark down to −8.2 eV, and can pull its centre too, which comes out at −3.02 eV, so neither is given as a value.", "Part of Sc 3d lies far down, among the s bands, which pull its lower mark down to −6.6 eV, so that isn't given as a value.", "Within 1.5 eV of the Fermi level the density of states, per eV and atom and averaged over about 0.1 eV, is highest (1.25) at +1.10 eV. Within 1.5 eV of the Fermi level it is lowest (0.043) at −0.95 eV."]}, "run_times": {"this_property": ["Our DFT code, r²SCAN single point with density of states (5 atoms, 8×8×8 k-mesh, 3,150-point k-mesh for the density of states): 26 s on 4 vCPUs (Intel Xeon)."]}}